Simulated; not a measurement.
{"formula": "YNbO4", "space_group": "C2/c", "property": "lattice thermal conductivity", "of": {"temperature_K": 600}, "method": {"name": "the phonons' Boltzmann equation with three-phonon, four-phonon and isotope scattering, and wave-like tunnelling between branches, on forces from r²SCAN", "program": "The DFT code, phono3py 4.13 and FourPhonon 1.3, with our own scripts for the force constants", "known_error": "In our test of r²SCAN near 300 K on 7 crystals with such strongly damped phonons, it was typically a factor of 1.4 from the measured value, and mostly too low."}, "notes": ["The conductivity is a mean over directions, for the perfect lattice as it is at 0 K, whether or not that survives to this temperature.", "The force constants were fitted to the forces in 118 randomly displaced supercells, with Born charges found by perturbation theory with r²SCAN.", "The strongest bonds set the cubic forces' share, which says little of a loosely held atom.", "The carriers' medians are weighted by the heat that each mode carries, and that of the free path needn't be the product of the other two. These medians follow whichever modes still carry the heat, so more scattering can raise them.", "Branches are counted from the lowest at each wavevector.", "The phonons' mesh has 770 wavevectors, and a listed mode's share of the heat is that of all its equivalent wavevectors together. The modes nearest Γ also stand for the longer waves that the mesh misses, so their shares, and those of the lowest frequencies, depend on the mesh.", "Tunnelling between branches is in the conductivity, and is left out of the shares of the heat and of the medians. Tunnelling isn't calculated again for any figure in grains, with one isotope or without four-phonon scattering.", "The grains' walls are taken to scatter every phonon.", "Wavevectors q are in the reciprocal axes of the conventional cell.", "The remaining notes are on the crystal's structure and ground state.", "In a wide-gap oxide of Ti, V, Nb, Ta, Mo or W, the gap in r²SCAN is typically 0 to 15% below the measured edge of absorption, by our tests."], "caution": "Some of these results are doubtful; see the notes after them.", "values": {"conductivity_W_per_m_K": 2.8, "conductivity_by_axis_W_per_m_K": {"a": 3.0, "b": 2.3, "c": 3.0}, "isotopically_pure_conductivity_W_per_m_K": 2.8, "conductivity_in_100_nm_grains_W_per_m_K": 2.5, "lattice_thermal_diffusivity_mm2_per_s": 0.9, "isochoric_heat_capacity_MJ_per_m3_K": 3.1, "heat_carriers": {"median_free_path_nm": 5.1, "median_speed_km_per_s": 3.1, "median_lifetime_ps": 1.5, "percent_of_heat_capacity_that_carries_half_the_heat": 1.4}, "frequency_below_which_heat_is_carried_cm-1": {"50%": 88, "90%": 389}, "percent_of_heat_by_frequency_cm-1": {"0 to 100": 56, "100 to 200": 22, "200 to 300": 7, "300 to 400": 6, "400 to 500": 3, "500 to 600": 1, "600 to 700": 3, "over 700": 3}, "percent_of_heat_by_branch": {"1": 15, "2": 26, "3": 23, "4": 2, "5": 2, "6": 3, "7 to 36": 28}, "modes_that_carry_the_most_heat": [{"branch": 3, "at": "q = (0, 1/5, 0)", "equivalent_wavevectors": 2, "frequency_cm-1": 39, "speed_km_per_s": 6.3, "lifetime_ps": 14, "percent_of_heat": 3.0}, {"branch": 3, "at": "q = (1/7, 0, 0)", "equivalent_wavevectors": 2, "frequency_cm-1": 64, "speed_km_per_s": 7.0, "lifetime_ps": 8.6, "percent_of_heat": 2.9}, {"branch": 3, "at": "q = (0, 0, 1/11)", "equivalent_wavevectors": 2, "frequency_cm-1": 56, "speed_km_per_s": 6.8, "lifetime_ps": 7.6, "percent_of_heat": 2.6}, {"branch": 2, "at": "q = (1/7, 0, −1/11)", "equivalent_wavevectors": 2, "frequency_cm-1": 30, "speed_km_per_s": 4.3, "lifetime_ps": 18, "percent_of_heat": 2.1}, {"branch": 3, "at": "q = (1/7, 1/5, 0)", "equivalent_wavevectors": 4, "frequency_cm-1": 71, "speed_km_per_s": 6.4, "lifetime_ps": 4.5, "percent_of_heat": 2.0}, {"branch": 2, "at": "q = (1/7, 1/5, 0)", "equivalent_wavevectors": 4, "frequency_cm-1": 41, "speed_km_per_s": 3.9, "lifetime_ps": 10, "percent_of_heat": 1.7}, {"branch": 2, "at": "q = (0, 0, 1/11)", "equivalent_wavevectors": 2, "frequency_cm-1": 29, "speed_km_per_s": 4.3, "lifetime_ps": 13, "percent_of_heat": 1.7}, {"branch": 2, "at": "q = (1/7, 1/5, −1/11)", "equivalent_wavevectors": 4, "frequency_cm-1": 35, "speed_km_per_s": 4.0, "lifetime_ps": 9.5, "percent_of_heat": 1.6}], "heat_capacity_weighted_anharmonic_linewidth_percent_of_frequency": 5.1, "cubic_forces_at_classical_thermal_displacements_percent_of_harmonic": 20, "four_phonon_percent_of_heat_carrying_phonons_scattering": 15, "tunnelling_percent_of_conductivity": 25}, "structure": {"cell": {"a": 7.084, "b": 10.985, "c": 5.093, "beta": 131.81}, "sites": [["Y", "4e", 0, 0.1285, 0.25], ["Nb", "4e", 0, 0.6081, 0.25], ["O", "8f", 0.1604, 0.2896, 0.6617], ["O", "8f", 0.2469, 0.4675, 0.2017]], "relaxed_in": "r²SCAN", "starting_structure": "a measured one from the Crystallography Open Database"}, "ground_state": {"method": "r²SCAN", "program": "dft", "energy_above_hull_meV_per_atom": 0, "magnetic_order": "none"}, "notes_on_the_results": {"notes": ["The conductivity would be 14% higher without four-phonon scattering, and 1% lower in the relaxation-time approximation.", "Our own correction for the longest sound waves, which phono3py's mesh samples poorly, gives 9% of the conductivity.", "At 600 K its phonons are strongly damped. Heat then also shifts their frequencies, which is left out, and can change the value by a third or more.", "A separate calculation of its harmonic spectrum, by frozen waves, found no imaginary mode at its own wavevectors."]}, "run_times": {"this_property": ["Drawing of randomly displaced supercells: 3 s on 4 vCPUs (Intel Xeon).", "r²SCAN single point, 90 runs: from 6 s (36 atoms, 4 k-points) to 38 s (60 atoms, 4 k-points) on 4 vCPUs, summing to 29 min.", "r²SCAN single point, 32 runs (60 atoms): from 9 s (6 k-points) to 32 s (12 k-points) on 16 vCPUs, summing to 7.1 min.", "r²SCAN DFPT permittivity and Born charges with their ground state (12 atoms, 75 k-points): 52 s on 16 vCPUs (Intel Xeon).", "phono3py and FourPhonon, phonon Boltzmann transport with three-phonon scattering and randomly sampled four-phonon processes, after a fit of force constants to given forces (12 atoms, 770 three-phonon q-points): 5.8 min on 16 vCPUs (Intel Xeon).", "Together these used 5.6 vCPU-hours."]}}